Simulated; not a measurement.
{"formula": "YRh3Cu2", "space_group": "P6/mmm", "property": "electric field gradients and quadrupole couplings", "method": {"name": "r²SCAN", "program": "dft", "known_error": "In our tests on 74 crystals, none a known magnet or with a U, 83 quadrupole couplings lay typically 10% from the measured ones, but small ones can be far off, and in four salts with nearly degenerate d orbitals Fe's Mössbauer splittings were mostly 1.6 to 3 times too large."}, "notes": ["The gradients are for atoms at rest. Vzz is the tensor's principal value of largest size. A coupling is the size of eQVzz/h, for the isotope's tabulated quadrupole moment Q (Stone, IAEA, INDC(NDS)-0833, 2021).", "The gradients are those of the magnetic state, whose order, uneven filling of the orbitals or slight distortion can give a site a gradient or an asymmetry that the structure's symmetry forbids. Where it makes a site's atoms differ, the largest is given. An NQR line leaves out the hyperfine field of that order, which would split it."], "caution": "Some of these results are doubtful; see the notes after them.", "structure": {"cell": {"a": 5.215, "c": 4.032}, "sites": [["Y", "1a", 0, 0, 0], ["Rh", "3g", 0.5, 0, 0.5], ["Cu", "2c", "1/3", "2/3", 0]], "relaxed_in": "r²SCAN", "starting_structure": "a calculated one from the Alexandria database"}, "values": {"sites": {"Y": {"Vzz_1e21_V_per_m2": 2.66, "asymmetry": 0.0}, "Rh": {"Vzz_1e21_V_per_m2": -3.23, "asymmetry": 0.48}, "Cu": {"Vzz_1e21_V_per_m2": -3.45, "asymmetry": 0.0, "Vzz_axis": "along c", "isotope": "63Cu", "quadrupole_coupling_size_MHz": 18.3, "highest_NQR_line_MHz": 9.17}}}, "ground_state": {"method": "r²SCAN", "program": "dft", "energy_above_hull_meV_per_atom": 81, "magnetic_order": "antiferromagnetic", "kind_of_order_is_decided_in_this_method": false}, "notes_on_the_results": {"notes": ["By Löwdin's projections, Cu's d orbitals hold 9.66 electrons, and dxy + dx²−y² − (dxz + dyz)/2 − dz² is +0.08, with z along the axis of Vzz. These counts move charge from anions to cations, so they compare only between sites with like neighbours, and to about 0.03 electron. A positive imbalance makes Vzz more positive, but uneven p orbitals, which aren't counted, often outweigh it.", "At Y and Rh, a coarser mesh of k-points may change the gradient by up to a quarter, or by 0.04 × 10²¹ V/m² where it is small.", "The remaining notes are on the crystal's structure and ground state.", "The magnetic order is undecided, since the lowest states are too close to rank with confidence. DFT often gives a metal weak moments that the real one lacks, so this one's may not be real."]}, "run_times": {"this_property": ["r²SCAN single point with electric field gradients, 2 runs (12 atoms, spin-polarised): 15 s (1,152 k-points) and 21 s (600 k-points) on 16 vCPUs.", "r²SCAN single point (12 atoms, 600 k-points, spin-polarised): 38 s on 16 vCPUs (Intel Xeon).", "Together these used 20 vCPU-minutes."]}}